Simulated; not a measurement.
{"series": "Loss of L from GaH3L as a neutral molecule, in the gas", "what_changes": "the ligand L", "about": "These values are gathered from the members' own records, and the series may have further members that aren't given here. A pair of members is compared in the methods that have both. The methods disagree on it if two put it in opposite orders, each by more than any stated margin, and it's otherwise too close to tell if one is within that margin. Signs are counted likewise. A percentage is null where the mean size is within the margin. Agreement between methods doesn't show that they're right.", "quantities": [{"quantity": "the reaction's enthalpy at 298 K, in kJ/mol", "methods_and_checks": ["Single points, in Gaussian bases, on PBE0-D3(BJ) structures, with shared vibrational and spin–orbit terms. CCSD(T) is in a triple-zeta basis, with MP2's correction to quadruple zeta. A member may never have been made. The check that follows covers only the members that are marked as within it. On 25 measured binding enthalpies of neutral ligands (mostly CO on transition metals, and amines and ethers on group 13), ωB97M-V is off by a mean of 13 kJ/mol (12%), and misses the marks that were set beforehand."], "members": [{"member": "GaH3(C2H4) (L = C2H4, ethylene)", "note": "It's within the check. In the lowest form found, C2H4 is only loosely held, over 1.3 times the sum of the covalent radii from the centre.", "ωB97M-V": 34.5, "PBE0-D3(BJ)": 39.5, "r²SCAN-D4": 42.8, "ωB97M(2)": 35.3, "CCSD(T)": 34.1}, {"member": "GaH3(CO) (L = CO, carbonyl)", "note": "It's within the check.", "ωB97M-V": 27.0, "PBE0-D3(BJ)": 38.3, "r²SCAN-D4": 44.6, "ωB97M(2)": 31.1, "CCSD(T)": 29.4}, {"member": "GaH3(PH3) (L = PH3, phosphine)", "note": "It's within the check.", "ωB97M-V": 44.3, "PBE0-D3(BJ)": 55.6, "r²SCAN-D4": 57.6, "ωB97M(2)": 48.4, "CCSD(T)": 47.7}, {"member": "GaH3(PMe3) (L = PMe3, trimethylphosphine)", "note": "It's within the check.", "ωB97M-V": 93.0, "PBE0-D3(BJ)": 107.3, "r²SCAN-D4": 110.1, "ωB97M(2)": 97.7, "CCSD(T)": 97.2}, {"member": "GaH3(AsH3) (L = AsH3, arsine)", "note": "It's within the check.", "ωB97M-V": 34.3, "PBE0-D3(BJ)": 43.3, "r²SCAN-D4": 43.2, "ωB97M(2)": 38.4, "CCSD(T)": 37.2}, {"member": "GaH3(NH3) (L = NH3, ammine)", "note": "It's within the check.", "ωB97M-V": 81.4, "PBE0-D3(BJ)": 85.6, "r²SCAN-D4": 89.9, "ωB97M(2)": 85.0, "CCSD(T)": 84.7}, {"member": "GaH3(NH2Me) (L = NH2Me, methylamine)", "note": "It's within the check.", "ωB97M-V": 95.1, "PBE0-D3(BJ)": 98.5, "r²SCAN-D4": 103.5, "ωB97M(2)": 99.6, "CCSD(T)": 100.3}, {"member": "GaH3(NHMe2) (L = NHMe2, dimethylamine)", "note": "It's within the check.", "ωB97M-V": 102.3, "PBE0-D3(BJ)": 103.8, "r²SCAN-D4": 109.3, "ωB97M(2)": 107.6, "CCSD(T)": 109.3}, {"member": "GaH3(NMe3) (L = NMe3, trimethylamine)", "note": "It's within the check.", "ωB97M-V": 104.6, "PBE0-D3(BJ)": 103.6, "r²SCAN-D4": 109.5, "ωB97M(2)": 110.3, "CCSD(T)": 112.8}, {"member": "GaH3(py) (L = py, pyridine)", "note": "It's within the check.", "ωB97M-V": 91.3, "PBE0-D3(BJ)": 94.8, "r²SCAN-D4": 99.9, "ωB97M(2)": 96.6, "CCSD(T)": 97.0}, {"member": "GaH3(NCMe) (L = NCMe, acetonitrile)", "note": "It's within the check. ", "ωB97M-V": 53.8, "PBE0-D3(BJ)": 58.3, "r²SCAN-D4": 63.2, "ωB97M(2)": 57.3, "CCSD(T)": 56.9}, {"member": "GaH3(OH2) (L = OH2, aqua)", "note": "It's within the check.", "ωB97M-V": 47.1, "PBE0-D3(BJ)": 47.4, "r²SCAN-D4": 53.3, "ωB97M(2)": 48.2, "CCSD(T)": 47.2}, {"member": "GaH3(OMe2) (L = OMe2, dimethyl ether)", "note": "It's within the check.", "ωB97M-V": 63.6, "PBE0-D3(BJ)": 60.7, "r²SCAN-D4": 67.4, "ωB97M(2)": 66.7, "CCSD(T)": 67.8}, {"member": "GaH3(thf) (L = thf, tetrahydrofuran)", "note": "It's within the check.", "ωB97M-V": 68.6, "PBE0-D3(BJ)": 66.1, "r²SCAN-D4": 72.7, "ωB97M(2)": 71.9, "CCSD(T)": 73.0}, {"member": "GaH3(SMe2) (L = SMe2, dimethyl sulfide)", "note": "It's within the check.", "ωB97M-V": 71.2, "PBE0-D3(BJ)": 78.7, "r²SCAN-D4": 82.6, "ωB97M(2)": 74.5, "CCSD(T)": 74.3}], "agreement": {"margin": 4.0, "all methods": {"on_each_member's_sign": {"agree": 15, "disagree": 0}, "on_each_pair's_order": {"agree": 92, "disagree": 0, "too_close_to_tell": 13}}, "PBE0-D3(BJ) against ωB97M-V": {"on_each_member's_sign": {"agree": 15, "disagree": 0}, "on_each_pair's_order": {"agree": 93, "disagree": 0, "too_close_to_tell": 12}, "mean_difference": 4.63, "mean_absolute_difference_as_percent_of_the_mean_size": 8.1, "mean_absolute_difference_in_changes_between_members_as_percent_of_their_mean_size": 19.6}, "r²SCAN-D4 against ωB97M-V": {"on_each_member's_sign": {"agree": 15, "disagree": 0}, "on_each_pair's_order": {"agree": 94, "disagree": 0, "too_close_to_tell": 11}, "mean_difference": 9.17, "mean_absolute_difference_as_percent_of_the_mean_size": 13.6, "mean_absolute_difference_in_changes_between_members_as_percent_of_their_mean_size": 15.0}, "ωB97M(2) against ωB97M-V": {"on_each_member's_sign": {"agree": 15, "disagree": 0}, "on_each_pair's_order": {"agree": 98, "disagree": 0, "too_close_to_tell": 7}, "mean_difference": 3.77, "mean_absolute_difference_as_percent_of_the_mean_size": 5.6, "mean_absolute_difference_in_changes_between_members_as_percent_of_their_mean_size": 5.0}, "CCSD(T) against ωB97M-V": {"on_each_member's_sign": {"agree": 15, "disagree": 0}, "on_each_pair's_order": {"agree": 98, "disagree": 0, "too_close_to_tell": 7}, "mean_difference": 3.79, "mean_absolute_difference_as_percent_of_the_mean_size": 5.7, "mean_absolute_difference_in_changes_between_members_as_percent_of_their_mean_size": 8.2}}}, {"quantity": "the length of the bond that breaks, in Å", "methods_and_checks": ["Relaxed in PBE0-D3(BJ), in the DFT code. On 33 measured gas-phase bond lengths, PBE0-D3(BJ) is off by a mean of 0.009 Å (0.5%), and passes the marks that were set beforehand."], "members": [{"member": "GaH3(CO) (L = CO, carbonyl)", "PBE0-D3(BJ)": 2.214}, {"member": "GaH3(PH3) (L = PH3, phosphine)", "PBE0-D3(BJ)": 2.522}, {"member": "GaH3(PMe3) (L = PMe3, trimethylphosphine)", "PBE0-D3(BJ)": 2.427}, {"member": "GaH3(AsH3) (L = AsH3, arsine)", "PBE0-D3(BJ)": 2.649}, {"member": "GaH3(NH3) (L = NH3, ammine)", "PBE0-D3(BJ)": 2.151}, {"member": "GaH3(NH2Me) (L = NH2Me, methylamine)", "PBE0-D3(BJ)": 2.131}, {"member": "GaH3(NHMe2) (L = NHMe2, dimethylamine)", "PBE0-D3(BJ)": 2.127}, {"member": "GaH3(NMe3) (L = NMe3, trimethylamine)", "PBE0-D3(BJ)": 2.137}, {"member": "GaH3(py) (L = py, pyridine)", "PBE0-D3(BJ)": 2.117}, {"member": "GaH3(NCMe) (L = NCMe, acetonitrile)", "PBE0-D3(BJ)": 2.145}, {"member": "GaH3(OH2) (L = OH2, aqua)", "PBE0-D3(BJ)": 2.212}, {"member": "GaH3(OMe2) (L = OMe2, dimethyl ether)", "PBE0-D3(BJ)": 2.146}, {"member": "GaH3(thf) (L = thf, tetrahydrofuran)", "PBE0-D3(BJ)": 2.124}, {"member": "GaH3(SMe2) (L = SMe2, dimethyl sulfide)", "PBE0-D3(BJ)": 2.481}]}]}